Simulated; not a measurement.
{"formula": "Zr32C31", "space_group": "Pm-3m", "property": "relaxed structure and formation energy", "method": {"name": "r²SCAN", "program": "dft", "known_error": "On alloys and other crystals with few anions or none in our tests, it missed measured formation enthalpies by 0.05 eV per atom and volumes by 1.5% on average. Its competing phases and elements may have used any of our builds. Put on one zero, their energies agreed within 0.13 meV per atom in nine of ten, but about one magnetic run in fifty ended in another state."}, "notes": ["A learned potential took the relaxation's first steps, and DFT finished it. No distortion of lower symmetry was looked for, except any that an order of spins or orbitals brings, so the crystal may be unstable against one.", "The hull is built from a list of measured and predicted phases of these elements, in the same method. Most of those were relaxed by a learned potential and then loosely by DFT, which in a few left the potential's cell as it was.", "In our tests the cohesive energies of 22 transition metals missed by 0.4 eV per atom on average, and a compound carries its elements' errors in proportion.", "The states at the Fermi level are averaged over about 0.1 eV.", "A label such as Zr1 counts that element's sites, in the structure's order.", "The formation energy is relative to ω-Zr (lower in r²SCAN than its usual form) and graphite.", "Our list of phases has no other structure of this formula, so none was compared."], "structure": {"cell": {"a": 9.426}, "sites": [["Zr", "6e", 0.2496, 0, 0], ["Zr", "6f", 0.2404, 0.5, 0.5], ["Zr", "8g", 0.2503, 0.2503, 0.2503], ["Zr", "12h", 0.2482, 0.5, 0], ["C", "1a", 0, 0, 0], ["C", "3c", 0, 0.5, 0.5], ["C", "3d", 0.5, 0, 0], ["C", "12i", 0, 0.25, 0.25], ["C", "12j", 0.5, 0.251, 0.251]], "relaxed_in": "r²SCAN", "before_relaxation": {"source": "a calculated one from the Open Quantum Materials Database", "space_group": "Pm-3m", "cell": {"a": 9.439}, "sites": [["Zr", "6e", 0.2498, 0, 0], ["Zr", "6f", 0.2411, 0.5, 0.5], ["Zr", "8g", 0.2503, 0.2503, 0.2503], ["Zr", "12h", 0.2484, 0.5, 0], ["C", "1a", 0, 0, 0], ["C", "3c", 0, 0.5, 0.5], ["C", "3d", 0.5, 0, 0], ["C", "12i", 0, 0.25, 0.25], ["C", "12j", 0.5, 0.251, 0.251]]}}, "values": {"formation_energy_eV_per_atom": -0.998, "energy_above_hull_meV_per_atom": 0, "cohesive_energy_eV_per_atom": 7.64, "band_gap_eV": 0.0, "states_at_fermi_level_per_eV_per_atom": 0.14, "unenhanced_sommerfeld_coefficient_mJ_per_K2_per_mol_of_atoms": 0.33, "density_g_per_cm3": 6.53, "volume_Å3_per_atom": 13.29, "magnetic_order": "none", "dimensions_of_bonding": 3, "is_polar": false, "nearest_neighbours_Å": {"Zr–C": 2.27}, "neighbours": {"Zr1, Zr3 and Zr4": "6 C at 2.34 to 2.37 Å and 12 Zr at 3.28 to 3.36 Å [ZrC₆ octahedron]", "Zr2": "5 C (1 at 2.27 and 4 at 2.35 Å) and 12 Zr (4 at 3.28, 4 at 3.33 and 4 at 3.46 Å)", "C1, C2, C3, C4 and C5": "6 Zr at 2.27 to 2.37 Å"}, "lowest_mixture_of_other_formulas": [{"formula": "ZrC", "space_group": "Fm-3m", "share_of_atoms": 0.698, "formation_energy_eV_per_atom": -1.003, "structure_is_from": "the Materials Project"}, {"formula": "Zr10C9", "space_group": "C2/c", "share_of_atoms": 0.302, "formation_energy_eV_per_atom": -0.987, "structure_is_from": "the Materials Project"}], "energy_above_that_mixture_meV_per_atom": 0}, "notes_on_the_results": {"notes": ["Through their 6 C, Zr1, Zr3 and Zr4 each share edges with 12 Zr, and corners with 6 Zr (Zr–C–Zr 177 to 180°). Through its 5 C, Zr2 shares edges with 8 Zr, and corners with 9 Zr (Zr–C–Zr 95 to 180°).", "No lower state came from starting with parallel spins."]}, "run_times": {"relaxation_and_ground_state": ["The learned potential PET-MAD, first guess at the structure, which DFT may not use (63 atoms): 15 s on 4 vCPUs (Intel Xeon).", "r²SCAN single point, 3 runs (63 atoms): from 37 s (3×3×3 k-mesh, spin-polarised) to 2.3 min (54 k-points, spin-polarised, light settings) on 4 vCPUs (AMD EPYC), summing to 3.6 min.", "r²SCAN single point, 2 runs (63 atoms): 26 s (54 k-points, spin-polarised, light settings) and 29 s (256 k-points) on 16 vCPUs (AMD EPYC).", "r²SCAN relaxation (63 atoms, 54 k-points, 4 steps): 21 s on 16 vCPUs (AMD EPYC).", "r²SCAN single point with band energies (63 atoms, 54 k-points, bands at 19 k-points): 36 s on 16 vCPUs (Intel Xeon).", "Together these used 45 vCPU-minutes."]}}